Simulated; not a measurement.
{"material": "amorphous Ge₇₃Si₁₁Zn₁₀Ti₆ oxide", "family": "optical oxide films and glasses", "design": {"base": "Ge", "second": "Ti", "second_percent": 6, "third": "Si", "third_percent": 11, "fourth": "Zn", "fourth_percent": 10}, "nominal_atomic_percent": {"Ge": 25.17, "O": 65.52, "Si": 3.79, "Ti": 2.07, "Zn": 3.45}, "method": "One cell of this glass, which learned potentials quenched from the melt and DFT then relaxed. One cell's values scatter about the glass's. Springs kept the hot anions from pairing. So fast a quench leaves more disorder than a real glass has, and the composition may really crystallise or unmix. VASP then calculated the cells in r²SCAN+rVV10 at one k-point, without spin. A cell counts as relaxed if no force is over 0.15 eV/Å. A learned potential proposes how the ions follow a strain or a field, and directions in which it slides are pinned. That can leave one cell's modulus a fifth too high. The moduli are Voigt's averages, an upper bound. Neighbours are counted within 1.32 times the cation's usual distance to its three nearest anions, and their means are over the cations. The mean bond length averages each kind of bond's median. The formation energy is from the elements' crystals and molecules, whose runs had their own cutoff and k-meshes, with no correction. The electrons' responses are plain r²SCAN's. The spectrum is of independent electrons on a finer mesh, with the empty bands raised by HSE06's shift. Tauc's line is fitted where α is 30,000 to 200,000 per cm, and no gap is given where it ends well below the cells' lowest transitions. The index is at 633 nm, from ε∞ in a finite field, with that spectrum's dispersion.", "check_against_measurements": {"summary": "Against measurements on dense films and bulk glasses of oxides and oxynitrides, this method's mean error, and its root-mean-square error in a change, were: density 1% low and 5% (45 cases); Young's modulus 18% low and 21% (29 cases); index 1% high and 3% (34 cases); dielectric constant κ 3% low and 37% (76 cases); Tauc gap 13% low and 23% (31 cases, and 1 with no value). Over amorphous materials of all sorts, they were 1% high and 2% for 50 bond lengths, and 1% high and 13% for 53 coordination numbers. No formation energy or thermal conductivity was compared.", "properties": {"density": {"bar": "met", "least_change_taken_as_resolved": "12%"}, "Young's modulus": {"bar": "missed, with an error in a change of 21% (23% among films), against a bar of 11% and 64% for predicting no change", "least_change_taken_as_resolved": "26%"}, "refractive index": {"bar": "missed, with an error in a change of 4.1% among films, against a bar of 3.5% and 19% for predicting no change", "least_change_taken_as_resolved": "7%"}, "dielectric constant κ": {"bar": "missed, with an error in a change of 37% (45% among films), against a bar of 15% and 90% for predicting no change", "least_change_taken_as_resolved": "57%"}, "Tauc gap": {"bar": "missed, with an error in a change of 23%, against a bar of 9% and 39% for predicting no change", "least_change_taken_as_resolved": "26%"}, "mean bond length": {"bar": "missed, with an error in a change of 2.7% among films, against a bar of 2% and 22% for predicting no change", "least_change_taken_as_resolved": "4%"}, "mean coordination number": {"bar": "missed, with an error in a change of 13% (15% among films), against a bar of 10% and 69% for predicting no change", "least_change_taken_as_resolved": "17%"}}}, "atoms_in_the_cell": {"Ge": 25, "O": 65, "Si": 4, "Ti": 2, "Zn": 3}, "density_g_per_cm3": 3.703, "youngs_modulus_gpa": 52.596, "mean_coordination": 4.176, "mean_bond_length_angstrom": 1.769, "formation_energy_ev_per_atom": -1.939, "static_dielectric_constant": 6.503, "refractive_index": 1.683, "tauc_gap_ev": 4.883, "bulk_modulus_gpa": 39.025, "shear_modulus_gpa": 20.62, "electronic_dielectric_constant": 2.77, "hse06_gap_between_levels_at_gamma_ev": 4.286, "failures": [], "structure_from_the_learned_potential": {"cubic_cell_side_angstrom": 11.494, "positions_angstrom": {"Ge": [[11.331, 8.982, 2.236], [7.126, 0.786, 3.982], [5.308, 8.38, 1.159], [10.652, 0.473, 1.33], [2.963, 3.606, 2.748], [3.754, 0.932, 7.182], [0.836, 9.045, 8.816], [6.404, 4.212, 8.769], [10.347, 7.546, 10.984], [4.691, 10.747, 2.865], [9.958, 4.783, 5.099], [7.032, 1.562, 7.142], [7.103, 6.453, 4.866], [4.644, 1.723, 1.018], [8.393, 9.154, 3.176], [10.93, 0.554, 8.211], [4.695, 6.031, 2.798], [11.151, 6.822, 7.298], [3.588, 2.628, 9.751], [3.811, 9.558, 8.082], [8.459, 8.129, 7.198], [4.755, 6.448, 7.015], [11.448, 2.382, 6.208], [2.781, 3.864, 5.995], [6.863, 10.345, 8.908]], "O": [[1.102, 3.91, 6.58], [5.533, 7.001, 5.576], [2.946, 4.324, 4.346], [6.147, 2.147, 0.344], [0.293, 8.081, 10.147], [0.578, 1.931, 7.874], [3.588, 5.123, 6.871], [5.827, 9.461, 2.474], [5.468, 0.249, 4.075], [0.636, 2.077, 4.647], [8.311, 5.017, 4.52], [5.146, 3.087, 9.167], [7.185, 8.778, 8.213], [2.464, 3.888, 9.299], [8.202, 9.167, 1.446], [8.934, 8.483, 10.569], [9.768, 7.448, 8.171], [1.342, 3.157, 2.316], [3.376, 2.305, 11.432], [3.399, 10.746, 6.808], [3.234, 1.175, 8.833], [5.118, 10.407, 8.906], [10.507, 0.699, 6.486], [9.936, 5.874, 10.899], [1.329, 8.326, 2.843], [10.122, 9.086, 3.495], [2.452, 9.557, 9.178], [11.2, 3.44, 9.919], [0.783, 8.176, 7.281], [7.646, 0.128, 7.955], [8.035, 4.836, 1.442], [6.27, 8.622, 11.24], [10.769, 7.759, 1.161], [3.65, 7.258, 3.509], [10.632, 1.711, 2.584], [3.274, 9.947, 3.479], [5.662, 6.733, 1.534], [3.98, 7.875, 7.668], [7.449, 2.081, 2.903], [3.547, 8.571, 1.222], [7.577, 7.751, 3.773], [8.131, 10.798, 3.899], [9.085, 9.285, 6.116], [11.38, 1.276, 11.43], [7.364, 3.186, 7.654], [7.542, 10.63, 10.497], [3.038, 2.136, 6.134], [9.804, 1.282, 9.306], [5.875, 5.745, 8.152], [10.819, 6.191, 5.692], [0.193, 10.592, 1.636], [11.304, 10.476, 8.736], [10.771, 4.158, 3.667], [9.009, 0.116, 1.054], [4.453, 11.494, 1.306], [7.821, 1.252, 5.564], [4.117, 2.317, 2.609], [7.999, 6.649, 6.395], [9.159, 2.807, 11.387], [5.396, 1.27, 6.782], [7.365, 4.672, 10.095], [3.671, 4.937, 1.88], [0.341, 5.656, 8.396], [10.027, 3.437, 6.252], [5.983, 5.284, 3.781]], "Si": [[7.788, 9.263, 11.391], [2.915, 8.511, 2.756], [10.393, 2.192, 10.538], [0.085, 2.799, 3.279]], "Ti": [[0.827, 3.963, 8.614], [8.652, 4.659, 11.359]], "Zn": [[7.398, 4.031, 3.005], [7.807, 1.523, 0.875], [9.095, 11.071, 5.764]]}}, "structure_relaxed_by_dft": {"cubic_cell_side_angstrom": 11.349, "positions_angstrom": {"Ge": [[11.146, 8.699, 2.364], [7.178, 0.868, 3.951], [5.52, 8.401, 1.293], [10.355, 0.303, 1.277], [2.763, 3.553, 2.615], [3.814, 0.965, 6.934], [0.888, 8.888, 8.672], [6.28, 4.15, 8.836], [10.27, 7.624, 10.92], [4.807, 10.597, 3.078], [9.732, 4.623, 5.065], [7.042, 1.648, 7.065], [6.953, 6.185, 4.781], [4.499, 1.641, 1.047], [8.341, 8.939, 3.503], [10.778, 0.478, 8.111], [4.633, 5.905, 2.553], [11.025, 6.768, 7.073], [3.443, 2.492, 9.623], [3.848, 9.482, 7.943], [8.202, 7.973, 6.958], [4.673, 6.32, 6.956], [11.306, 2.266, 6.089], [2.726, 3.783, 5.817], [6.857, 10.219, 8.832]], "O": [[1.069, 3.788, 6.456], [5.438, 6.828, 5.491], [2.728, 4.336, 4.182], [5.891, 2.365, 0.378], [0.408, 7.91, 10.013], [0.553, 1.859, 7.793], [3.518, 4.989, 6.777], [5.954, 9.262, 2.821], [5.542, 0.298, 4.268], [0.534, 1.943, 4.48], [8.045, 4.687, 4.565], [5.004, 3.029, 9.139], [7.146, 8.614, 8.194], [2.318, 3.791, 9.242], [8.421, 8.997, 1.722], [9.221, 9.0, 10.677], [9.732, 7.724, 7.778], [1.142, 3.096, 2.148], [3.176, 1.938, 11.251], [3.642, 10.602, 6.561], [3.151, 1.137, 8.549], [5.109, 10.303, 8.851], [10.41, 0.556, 6.371], [9.595, 6.078, 10.523], [1.414, 8.272, 2.833], [10.123, 8.779, 3.773], [2.443, 9.593, 8.973], [10.923, 3.396, 9.817], [0.94, 8.005, 7.13], [7.518, 0.007, 7.569], [8.205, 4.913, 1.497], [6.518, 9.035, 0.05], [10.803, 7.434, 1.226], [3.667, 7.109, 3.385], [10.288, 1.595, 2.454], [3.332, 9.838, 3.595], [5.637, 6.663, 1.331], [3.948, 7.772, 7.606], [7.331, 2.044, 2.711], [3.742, 8.658, 1.285], [7.602, 7.335, 3.637], [8.275, 10.824, 3.805], [8.26, 9.122, 5.622], [11.014, 1.095, 11.203], [7.428, 3.131, 7.901], [7.572, 10.829, 10.273], [2.965, 2.038, 5.83], [9.55, 1.255, 9.061], [5.79, 5.648, 8.106], [10.626, 6.075, 5.505], [0.008, 10.302, 1.623], [11.102, 10.245, 8.615], [10.466, 4.001, 3.591], [8.649, 11.3, 0.931], [4.828, 11.312, 1.468], [7.844, 1.515, 5.475], [3.816, 2.166, 2.601], [7.868, 6.388, 6.347], [8.877, 2.745, 11.196], [5.365, 1.708, 6.703], [7.052, 4.708, 10.256], [3.579, 4.788, 1.674], [0.178, 5.559, 8.224], [9.896, 3.33, 6.27], [5.826, 5.1, 3.597]], "Si": [[8.056, 9.743, 0.24], [2.991, 8.457, 2.747], [10.094, 2.121, 10.341], [11.275, 2.675, 3.143]], "Ti": [[0.714, 3.883, 8.487], [8.581, 4.715, 11.203]], "Zn": [[7.299, 3.959, 2.825], [7.523, 1.544, 0.698], [8.901, 10.903, 5.763]]}}, "run_times": ["melt and quench on the learned potential PET-MAD-S 1.6 (with VASP's single points, to correct its pressure), 6 runs (98 to 101 atoms): 6,044 to 10,186 s each on 4 vCPUs (AMD EPYC).", "r²SCAN+rVV10 relaxation in VASP, 6 runs (98 to 101 atoms): 1,081 to 2,804 s each on 16 vCPUs (AMD EPYC, Intel Xeon).", "r²SCAN response to a field in VASP, 4 runs (98 to 101 atoms): 2,282 to 3,815 s each on 16 vCPUs (AMD EPYC, Intel Xeon).", "r²SCAN response to a field in VASP (again, by damped steps, as the Born charges had missed their sum rule), 2 runs (98 to 99 atoms): 1,958 to 4,912 s each on 16 vCPUs (AMD EPYC, Intel Xeon).", "r²SCAN+rVV10 force constants in VASP, 4 runs (98 to 101 atoms): 957 to 1,705 s each on 16 vCPUs (AMD EPYC, Intel Xeon).", "r²SCAN+rVV10 elastic constants in VASP, 6 runs (98 to 101 atoms): 1,988 to 3,725 s each on 16 vCPUs (AMD EPYC, Intel Xeon).", "HSE06 levels in VASP, 4 runs (98 to 101 atoms): 295 to 462 s each on 16 vCPUs (AMD EPYC).", "r²SCAN optical spectrum in VASP, 4 runs (98 to 101 atoms): 632 to 1,523 s each on 16 vCPUs (AMD EPYC, Intel Xeon)."]}